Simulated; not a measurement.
{"series": "Ions by the loss of L from IrCpL (L neutral), in the gas", "what_changes": "the ligand L", "about": "These values are gathered from the members' own records, and the series may have further members that aren't given here. A pair of members is compared in the methods that have both. The methods disagree on it if two put it in opposite orders, each by more than any stated margin, and it's otherwise too close to tell if one is within that margin. Signs are counted likewise. A percentage is null where the mean size is within the margin. Agreement between methods doesn't show that they're right.", "quantities": [{"quantity": "the threshold at 0 K of dissociative ionisation, in eV", "methods_and_checks": ["A threshold is the least energy that an electron has to bring for the parts at rest, with no barrier or resonance calculated, and a negative one means that the step gives out energy. Single points in PySCF, in a triple-zeta basis with diffuse functions (quadruple zeta for CCSD(T)), on ωB97X-D3(BJ) structures, with a shared spin–orbit shift and, unless the value is vertical, zero-point energy. A member may never have been made. Each ion has the lowest form that any start reached. Other isomers weren't searched for, and may lie lower. The check that follows covers only the members that are marked as within it. On 16 measured thresholds of dissociative ionisation (of halomethanes, three hydrides and three carbonyls), ωB97M-V is off by a mean of 0.25 eV (2.1%), which passes the limit of 3% that was set beforehand, as do its trends."], "members": [{"member": "e⁻ + IrCp(cod) → IrCp⁺ + cod + 2 e⁻ (L = cod, 1,5-cyclooctadiene)", "ωB97M-V": 11.54, "PBE0-D3(BJ)": 11.76, "r²SCAN-D4": 11.87, "B2GP-PLYP-D3(BJ)": 12.01}, {"member": "e⁻ + IrCp(chd) → IrCp⁺ + chd + 2 e⁻ (L = chd, 1,3-cyclohexadiene)", "ωB97M-V": 11.15, "PBE0-D3(BJ)": 11.35, "r²SCAN-D4": 11.42, "B2GP-PLYP-D3(BJ)": 11.55}, {"member": "e⁻ + IrCp(C4H6) → IrCp⁺ + 1,3-C4H6 + 2 e⁻ (L = C4H6, butadiene)", "ωB97M-V": 11.04, "PBE0-D3(BJ)": 11.24, "r²SCAN-D4": 11.3, "B2GP-PLYP-D3(BJ)": 11.37}, {"member": "e⁻ + IrCp(C2H4) → IrCp⁺ + C2H4 + 2 e⁻ (L = C2H4, ethylene)", "ωB97M-V": 9.23, "PBE0-D3(BJ)": 9.46, "r²SCAN-D4": 9.59, "B2GP-PLYP-D3(BJ)": 9.48, "CCSD(T)": 9.39}, {"member": "e⁻ + IrCp(vtms) → IrCp⁺ + SiMe3(vinyl) + 2 e⁻ (L = vtms, vinyltrimethylsilane)", "note": "IrCp(vtms) has 1 further Ir–C contact at a bonding distance (2.43 Å) and 1 further Ir–H contact at a bonding distance (1.83 Å).", "ωB97M-V": 9.78, "PBE0-D3(BJ)": 9.99, "r²SCAN-D4": 10.06, "B2GP-PLYP-D3(BJ)": 10.1}, {"member": "e⁻ + IrCp(C2Me2) → IrCp⁺ + MeC≡CMe + 2 e⁻ (L = C2Me2, 2-butyne)", "ωB97M-V": 10.62, "PBE0-D3(BJ)": 10.9, "r²SCAN-D4": 11.07, "B2GP-PLYP-D3(BJ)": 10.98}, {"member": "e⁻ + IrCp(CO) → IrCp⁺ + CO + 2 e⁻ (L = CO, carbonyl)", "note": "The singlet of IrCp(CO) lies too close to its triplet to be sure of its spin.", "ωB97M-V": 9.15, "PBE0-D3(BJ)": 9.56, "r²SCAN-D4": 9.91, "B2GP-PLYP-D3(BJ)": 9.44, "CCSD(T)": 9.29}, {"member": "e⁻ + IrCp(N2) → IrCp⁺ + N2 + 2 e⁻ (L = N2, dinitrogen)", "ωB97M-V": 7.77, "PBE0-D3(BJ)": 8.12, "r²SCAN-D4": 8.45, "B2GP-PLYP-D3(BJ)": 7.99, "CCSD(T)": 7.89}, {"member": "e⁻ + IrCp(CNMe) → IrCp⁺ + CNMe + 2 e⁻ (L = CNMe, methyl isocyanide)", "note": "The methods disagree on the spin of IrCp(CNMe): the singlet is lower in B2GP-PLYP-D3(BJ), by up to 0.11 eV. The relaxed IrCp(CNMe) is taken as the triplet in every method.", "ωB97M-V": 9.18, "PBE0-D3(BJ)": 9.54, "r²SCAN-D4": 9.83, "B2GP-PLYP-D3(BJ)": 9.45}, {"member": "e⁻ + IrCp(PF3) → IrCp⁺ + PF3 + 2 e⁻ (L = PF3, trifluorophosphine)", "note": "The singlet of IrCp(PF3) lies too close to its triplet to be sure of its spin.", "ωB97M-V": 9.15, "PBE0-D3(BJ)": 9.39, "r²SCAN-D4": 9.67, "B2GP-PLYP-D3(BJ)": 9.37}, {"member": "e⁻ + IrCp(PH3) → IrCp⁺ + PH3 + 2 e⁻ (L = PH3, phosphine)", "ωB97M-V": 8.69, "PBE0-D3(BJ)": 8.9, "r²SCAN-D4": 9.11, "B2GP-PLYP-D3(BJ)": 8.89, "CCSD(T)": 8.84}, {"member": "e⁻ + IrCp(PMe3) → IrCp⁺ + PMe3 + 2 e⁻ (L = PMe3, trimethylphosphine)", "ωB97M-V": 9.25, "PBE0-D3(BJ)": 9.44, "r²SCAN-D4": 9.66, "B2GP-PLYP-D3(BJ)": 9.48}, {"member": "e⁻ + IrCp(NH3) → IrCp⁺ + NH3 + 2 e⁻ (L = NH3, ammine)", "ωB97M-V": 7.97, "PBE0-D3(BJ)": 8.05, "r²SCAN-D4": 8.2, "B2GP-PLYP-D3(BJ)": 7.99, "CCSD(T)": 8.06}, {"member": "e⁻ + IrCp(NMe3) → IrCp⁺ + NMe3 + 2 e⁻ (L = NMe3, trimethylamine)", "ωB97M-V": 8.18, "PBE0-D3(BJ)": 8.2, "r²SCAN-D4": 8.4, "B2GP-PLYP-D3(BJ)": 8.27}, {"member": "e⁻ + IrCp(py) → IrCp⁺ + pyridine + 2 e⁻ (L = py, pyridine)", "note": "IrCp(py) has 4 further Ir–C contacts at a bonding distance (2.10, 2.11, 2.12 Å).", "ωB97M-V": 9.92, "PBE0-D3(BJ)": 10.05, "r²SCAN-D4": 10.13, "B2GP-PLYP-D3(BJ)": 10.25}, {"member": "e⁻ + IrCp(NCMe) → IrCp⁺ + MeCN + 2 e⁻ (L = NCMe, acetonitrile)", "note": "IrCp(NCMe) has 1 further Ir–C contact at a bonding distance (1.93 Å).", "ωB97M-V": 9.31, "PBE0-D3(BJ)": 9.59, "r²SCAN-D4": 9.8, "B2GP-PLYP-D3(BJ)": 9.61}, {"member": "e⁻ + IrCp(OH2) → IrCp⁺ + H2O + 2 e⁻ (L = OH2, aqua)", "note": "The methods disagree on the spin of IrCp(OH2): the singlet is lower in B2GP-PLYP-D3(BJ), by up to 0.04 eV. The relaxed IrCp(OH2) is taken as the triplet in every method.", "ωB97M-V": 7.3, "PBE0-D3(BJ)": 7.32, "r²SCAN-D4": 7.53, "B2GP-PLYP-D3(BJ)": 7.26, "CCSD(T)": 7.35}, {"member": "e⁻ + IrCp(thf) → IrCp⁺ + THF + 2 e⁻ (L = thf, tetrahydrofuran)", "note": "The methods disagree on the spin of IrCp(thf): the singlet is lower in B2GP-PLYP-D3(BJ), by up to 0.04 eV. The relaxed IrCp(thf) is taken as the triplet in every method.", "ωB97M-V": 7.61, "PBE0-D3(BJ)": 7.62, "r²SCAN-D4": 7.83, "B2GP-PLYP-D3(BJ)": 7.66}, {"member": "e⁻ + IrCp(SMe2) → IrCp⁺ + Me2S + 2 e⁻ (L = SMe2, dimethyl sulfide)", "note": "The triplet of IrCp(SMe2) lies too close to its singlet to be sure of its spin.", "ωB97M-V": 8.4, "PBE0-D3(BJ)": 8.64, "r²SCAN-D4": 8.87, "B2GP-PLYP-D3(BJ)": 8.81}], "agreement": {"margin": 0.05, "all methods": {"on_each_member's_sign": {"agree": 19, "disagree": 0}, "on_each_pair's_order": {"agree": 157, "disagree": 6, "too_close_to_tell": 8}}, "PBE0-D3(BJ) against ωB97M-V": {"on_each_member's_sign": {"agree": 19, "disagree": 0}, "on_each_pair's_order": {"agree": 159, "disagree": 4, "too_close_to_tell": 8}, "mean_difference": 0.204, "mean_absolute_difference_as_percent_of_the_mean_size": 2.2, "mean_absolute_difference_in_changes_between_members_as_percent_of_their_mean_size": 9.0}, "r²SCAN-D4 against ωB97M-V": {"on_each_member's_sign": {"agree": 19, "disagree": 0}, "on_each_pair's_order": {"agree": 157, "disagree": 6, "too_close_to_tell": 8}, "mean_difference": 0.393, "mean_absolute_difference_as_percent_of_the_mean_size": 4.3, "mean_absolute_difference_in_changes_between_members_as_percent_of_their_mean_size": 13.5}, "B2GP-PLYP-D3(BJ) against ωB97M-V": {"on_each_member's_sign": {"agree": 19, "disagree": 0}, "on_each_pair's_order": {"agree": 162, "disagree": 0, "too_close_to_tell": 9}, "mean_difference": 0.248, "mean_absolute_difference_as_percent_of_the_mean_size": 2.7, "mean_absolute_difference_in_changes_between_members_as_percent_of_their_mean_size": 11.0}, "CCSD(T) against ωB97M-V": {"on_each_member's_sign": {"agree": 6, "disagree": 0}, "on_each_pair's_order": {"agree": 15, "disagree": 0}, "mean_difference": 0.118, "mean_absolute_difference_as_percent_of_the_mean_size": 1.4, "mean_absolute_difference_in_changes_between_members_as_percent_of_their_mean_size": 5.2}}}, {"quantity": "the threshold at 0 K of dissociative attachment, with the electron on what remains, in eV", "methods_and_checks": ["A threshold is the least energy that an electron has to bring for the parts at rest, with no barrier or resonance calculated, and a negative one means that the step gives out energy. Single points in PySCF, in a triple-zeta basis with diffuse functions (quadruple zeta for CCSD(T)), on ωB97X-D3(BJ) structures, with a shared spin–orbit shift and, unless the value is vertical, zero-point energy. A member may never have been made. Each ion has the lowest form that any start reached. Other isomers weren't searched for, and may lie lower. Thresholds of attachment aren't checked against measurements."], "members": [{"member": "e⁻ + IrCp(cod) → IrCp⁻ + cod (L = cod, 1,5-cyclooctadiene)", "ωB97M-V": 4.06, "PBE0-D3(BJ)": 4.21, "r²SCAN-D4": 4.07, "B2GP-PLYP-D3(BJ)": 4.52}, {"member": "e⁻ + IrCp(chd) → IrCp⁻ + chd (L = chd, 1,3-cyclohexadiene)", "ωB97M-V": 3.67, "PBE0-D3(BJ)": 3.8, "r²SCAN-D4": 3.62, "B2GP-PLYP-D3(BJ)": 4.07}, {"member": "e⁻ + IrCp(C4H6) → IrCp⁻ + 1,3-C4H6 (L = C4H6, butadiene)", "ωB97M-V": 3.56, "PBE0-D3(BJ)": 3.69, "r²SCAN-D4": 3.5, "B2GP-PLYP-D3(BJ)": 3.88}, {"member": "e⁻ + IrCp(C2H4) → IrCp⁻ + C2H4 (L = C2H4, ethylene)", "ωB97M-V": 1.76, "PBE0-D3(BJ)": 1.92, "r²SCAN-D4": 1.79, "B2GP-PLYP-D3(BJ)": 1.99, "CCSD(T)": 1.71}, {"member": "e⁻ + IrCp(vtms) → IrCp⁻ + SiMe3(vinyl) (L = vtms, vinyltrimethylsilane)", "note": "IrCp(vtms) has 1 further Ir–C contact at a bonding distance (2.43 Å) and 1 further Ir–H contact at a bonding distance (1.83 Å).", "ωB97M-V": 2.3, "PBE0-D3(BJ)": 2.44, "r²SCAN-D4": 2.26, "B2GP-PLYP-D3(BJ)": 2.61}, {"member": "e⁻ + IrCp(C2Me2) → IrCp⁻ + MeC≡CMe (L = C2Me2, 2-butyne)", "ωB97M-V": 3.14, "PBE0-D3(BJ)": 3.35, "r²SCAN-D4": 3.27, "B2GP-PLYP-D3(BJ)": 3.49}, {"member": "e⁻ + IrCp(CO) → IrCp⁻ + CO (L = CO, carbonyl)", "note": "The singlet of IrCp(CO) lies too close to its triplet to be sure of its spin.", "ωB97M-V": 1.67, "PBE0-D3(BJ)": 2.01, "r²SCAN-D4": 2.11, "B2GP-PLYP-D3(BJ)": 1.95, "CCSD(T)": 1.6}, {"member": "e⁻ + IrCp(N2) → IrCp⁻ + N2 (L = N2, dinitrogen)", "ωB97M-V": 0.29, "PBE0-D3(BJ)": 0.58, "r²SCAN-D4": 0.65, "B2GP-PLYP-D3(BJ)": 0.5, "CCSD(T)": 0.2}, {"member": "e⁻ + IrCp(CNMe) → IrCp⁻ + CNMe (L = CNMe, methyl isocyanide)", "note": "The methods disagree on the spin of IrCp(CNMe): the singlet is lower in B2GP-PLYP-D3(BJ), by up to 0.11 eV. The relaxed IrCp(CNMe) is taken as the triplet in every method.", "ωB97M-V": 1.7, "PBE0-D3(BJ)": 2.0, "r²SCAN-D4": 2.03, "B2GP-PLYP-D3(BJ)": 1.97}, {"member": "e⁻ + IrCp(PF3) → IrCp⁻ + PF3 (L = PF3, trifluorophosphine)", "note": "The singlet of IrCp(PF3) lies too close to its triplet to be sure of its spin.", "ωB97M-V": 1.67, "PBE0-D3(BJ)": 1.84, "r²SCAN-D4": 1.87, "B2GP-PLYP-D3(BJ)": 1.89}, {"member": "e⁻ + IrCp(PH3) → IrCp⁻ + PH3 (L = PH3, phosphine)", "ωB97M-V": 1.21, "PBE0-D3(BJ)": 1.36, "r²SCAN-D4": 1.31, "B2GP-PLYP-D3(BJ)": 1.41, "CCSD(T)": 1.15}, {"member": "e⁻ + IrCp(PMe3) → IrCp⁻ + PMe3 (L = PMe3, trimethylphosphine)", "ωB97M-V": 1.77, "PBE0-D3(BJ)": 1.9, "r²SCAN-D4": 1.86, "B2GP-PLYP-D3(BJ)": 2.0}, {"member": "e⁻ + IrCp(NH3) → IrCp⁻ + NH3 (L = NH3, ammine)", "ωB97M-V": 0.5, "PBE0-D3(BJ)": 0.5, "r²SCAN-D4": 0.4, "B2GP-PLYP-D3(BJ)": 0.51, "CCSD(T)": 0.38}, {"member": "e⁻ + IrCp(NMe3) → IrCp⁻ + NMe3 (L = NMe3, trimethylamine)", "ωB97M-V": 0.7, "PBE0-D3(BJ)": 0.65, "r²SCAN-D4": 0.6, "B2GP-PLYP-D3(BJ)": 0.78}, {"member": "e⁻ + IrCp(py) → IrCp⁻ + pyridine (L = py, pyridine)", "note": "IrCp(py) has 4 further Ir–C contacts at a bonding distance (2.10, 2.11, 2.12 Å).", "ωB97M-V": 2.45, "PBE0-D3(BJ)": 2.51, "r²SCAN-D4": 2.33, "B2GP-PLYP-D3(BJ)": 2.76}, {"member": "e⁻ + IrCp(NCMe) → IrCp⁻ + MeCN (L = NCMe, acetonitrile)", "note": "IrCp(NCMe) has 1 further Ir–C contact at a bonding distance (1.93 Å).", "ωB97M-V": 1.83, "PBE0-D3(BJ)": 2.04, "r²SCAN-D4": 1.99, "B2GP-PLYP-D3(BJ)": 2.12}, {"member": "e⁻ + IrCp(OH2) → IrCp⁻ + H2O (L = OH2, aqua)", "note": "The methods disagree on the spin of IrCp(OH2): the singlet is lower in B2GP-PLYP-D3(BJ), by up to 0.04 eV. The relaxed IrCp(OH2) is taken as the triplet in every method.", "ωB97M-V": -0.18, "PBE0-D3(BJ)": -0.22, "r²SCAN-D4": -0.27, "B2GP-PLYP-D3(BJ)": -0.22, "CCSD(T)": -0.34}, {"member": "e⁻ + IrCp(thf) → IrCp⁻ + THF (L = thf, tetrahydrofuran)", "note": "The methods disagree on the spin of IrCp(thf): the singlet is lower in B2GP-PLYP-D3(BJ), by up to 0.04 eV. The relaxed IrCp(thf) is taken as the triplet in every method.", "ωB97M-V": 0.13, "PBE0-D3(BJ)": 0.07, "r²SCAN-D4": 0.03, "B2GP-PLYP-D3(BJ)": 0.18}, {"member": "e⁻ + IrCp(SMe2) → IrCp⁻ + Me2S (L = SMe2, dimethyl sulfide)", "note": "The triplet of IrCp(SMe2) lies too close to its singlet to be sure of its spin.", "ωB97M-V": 0.92, "PBE0-D3(BJ)": 1.1, "r²SCAN-D4": 1.07, "B2GP-PLYP-D3(BJ)": 1.32}], "agreement": {"margin": 0.05, "all methods": {"on_each_member's_sign": {"agree": 18, "disagree": 0, "too_close_to_tell": 1}, "on_each_pair's_order": {"agree": 157, "disagree": 7, "too_close_to_tell": 7}}, "PBE0-D3(BJ) against ωB97M-V": {"on_each_member's_sign": {"agree": 19, "disagree": 0}, "on_each_pair's_order": {"agree": 160, "disagree": 5, "too_close_to_tell": 6}, "mean_difference": 0.137, "mean_absolute_difference_as_percent_of_the_mean_size": 8.7, "mean_absolute_difference_in_changes_between_members_as_percent_of_their_mean_size": 9.1}, "r²SCAN-D4 against ωB97M-V": {"on_each_member's_sign": {"agree": 18, "disagree": 0, "too_close_to_tell": 1}, "on_each_pair's_order": {"agree": 157, "disagree": 7, "too_close_to_tell": 7}, "mean_difference": 0.0705, "mean_absolute_difference_as_percent_of_the_mean_size": 7.9, "mean_absolute_difference_in_changes_between_members_as_percent_of_their_mean_size": 13.6}, "B2GP-PLYP-D3(BJ) against ωB97M-V": {"on_each_member's_sign": {"agree": 19, "disagree": 0}, "on_each_pair's_order": {"agree": 162, "disagree": 0, "too_close_to_tell": 9}, "mean_difference": 0.241, "mean_absolute_difference_as_percent_of_the_mean_size": 13.9, "mean_absolute_difference_in_changes_between_members_as_percent_of_their_mean_size": 10.8}, "CCSD(T) against ωB97M-V": {"on_each_member's_sign": {"agree": 6, "disagree": 0}, "on_each_pair's_order": {"agree": 15, "disagree": 0}, "mean_difference": -0.0917, "mean_absolute_difference_as_percent_of_the_mean_size": 9.8, "mean_absolute_difference_in_changes_between_members_as_percent_of_their_mean_size": 5.2}}}, {"quantity": "the threshold at 0 K of dissociative attachment, with the electron on what is lost, in eV", "methods_and_checks": ["A threshold is the least energy that an electron has to bring for the parts at rest, with no barrier or resonance calculated, and a negative one means that the step gives out energy. Single points in PySCF, in a triple-zeta basis with diffuse functions (quadruple zeta for CCSD(T)), on ωB97X-D3(BJ) structures, with a shared spin–orbit shift and, unless the value is vertical, zero-point energy. A member may never have been made. Each ion has the lowest form that any start reached. Other isomers weren't searched for, and may lie lower. Thresholds of attachment aren't checked against measurements."], "members": [{"member": "e⁻ + IrCp(CNMe) → IrCp + CNMe⁻ (as loosely held pieces) (L = CNMe, methyl isocyanide)", "note": "CNMe⁻ has 1 stretched or broken N–C bond (3.40 Å). Without the long bond, its pieces are CN (Hirshfeld charge -0.92) and CH3 (Hirshfeld charge -0.08). So this value isn't comparable with an intact ion's. The methods disagree on the spin of IrCp(CNMe): the singlet is lower in B2GP-PLYP-D3(BJ), by up to 0.11 eV. The relaxed IrCp(CNMe) is taken as the triplet in every method.", "ωB97M-V": 3.01, "PBE0-D3(BJ)": 3.42, "r²SCAN-D4": 3.33, "B2GP-PLYP-D3(BJ)": 3.27}, {"member": "e⁻ + IrCp(PF3) → IrCp + PF3⁻ (L = PF3, trifluorophosphine)", "note": "The singlet of IrCp(PF3) lies too close to its triplet to be sure of its spin.", "ωB97M-V": 3.12, "PBE0-D3(BJ)": 3.15, "r²SCAN-D4": 3.25, "B2GP-PLYP-D3(BJ)": 3.36}], "agreement": {"margin": 0.05, "all methods": {"on_each_member's_sign": {"agree": 2, "disagree": 0}, "on_each_pair's_order": {"agree": 0, "disagree": 1}}, "PBE0-D3(BJ) against ωB97M-V": {"on_each_member's_sign": {"agree": 2, "disagree": 0}, "on_each_pair's_order": {"agree": 0, "disagree": 1}, "mean_difference": 0.22, "mean_absolute_difference_as_percent_of_the_mean_size": 7.2, "mean_absolute_difference_in_changes_between_members_as_percent_of_their_mean_size": 345.5}, "r²SCAN-D4 against ωB97M-V": {"on_each_member's_sign": {"agree": 2, "disagree": 0}, "on_each_pair's_order": {"agree": 0, "disagree": 1}, "mean_difference": 0.225, "mean_absolute_difference_as_percent_of_the_mean_size": 7.3, "mean_absolute_difference_in_changes_between_members_as_percent_of_their_mean_size": 172.7}, "B2GP-PLYP-D3(BJ) against ωB97M-V": {"on_each_member's_sign": {"agree": 2, "disagree": 0}, "on_each_pair's_order": {"agree": 1, "disagree": 0}, "mean_difference": 0.25, "mean_absolute_difference_as_percent_of_the_mean_size": 8.2, "mean_absolute_difference_in_changes_between_members_as_percent_of_their_mean_size": 18.2}}}]}